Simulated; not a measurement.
{"formula": "C21H30CuF6Sb", "space_group": "R3", "property": "spin–orbit splittings at the band edges", "method": {"name": "r²SCAN with spin–orbit coupling", "program": "dft", "known_error": "In our tests on 11 semiconductors with no atom heavier than tellurium, r²SCAN's split-off energies were typically 5% under the measured ones (in Carrier and Wei, arXiv:cond-mat/0403409), while its gaps are usually too narrow, and its spin splittings have had only one test against measurement (Sakano et al., arXiv:1205.3005)."}, "notes": ["The bands, and so the gap, were made self-consistent with spin–orbit coupling, with no atom moved.", "Coordinates of k are in the reciprocal axes of the conventional cell.", "The remaining notes are on the crystal's structure and ground state.", "r²SCAN+rVV10 puts Cu's and Ag's filled d levels too high, so such a compound's gap is typically 0.6 to 1.1 eV too narrow, and can close."], "structure": {"cell": {"a": 11.141, "c": 13.786}, "sites": [["Cu", "3a", 0, 0, -0.0012], ["C", "9b", 0.0014, 0.809, 0.0032], ["C", "9b", 0.0095, 0.7581, 0.1034], ["C", "9b", 0.0346, 0.4405, 0.7317], ["C", "9b", 0.0872, 0.6767, 0.085], ["C", "9b", 0.086, 0.2195, 0.9807], ["C", "9b", 0.0975, 0.5408, 0.8176], ["C", "9b", 0.2076, 0.4435, 0.0595], ["Sb", "3a", 0, 0, 0.7057], ["H", "9b", 0.0306, 0.341, 0.7359], ["H", "9b", 0.0526, 0.2245, 0.9077], ["H", "9b", 0.0444, 0.797, 0.4844], ["H", "9b", 0.031, 0.1283, 0.1657], ["H", "9b", 0.036, 0.5009, 0.8837], ["H", "9b", 0.0378, 0.5997, 0.0279], ["H", "9b", 0.1208, 0.7542, 0.8095], ["H", "9b", 0.1543, 0.0231, 0.4466], ["H", "9b", 0.1527, 0.7424, 0.6172], ["H", "9b", 0.1751, 0.0629, 0.3216], ["F", "9b", 0.0905, 0.9295, 0.6276], ["F", "9b", 0.1583, 0.0858, 0.7871]], "relaxed_in": "r²SCAN+rVV10", "starting_structure": "a measured one from the Crystallography Open Database"}, "values": {"r²SCAN_gap_without_the_coupling_eV": 3.92, "r²SCAN_gap_with_the_coupling_eV": 3.92, "valence_top_at": "near k = (0, 0, 0.38)", "conduction_bottom_at": "Γ", "valence_spin_splitting_meV": 13, "conduction_spin_splitting_meV": 0, "conduction_spin_splitting_coefficient_α_eV_Å": "under 0.05"}, "ground_state": {"method": "r²SCAN+rVV10", "program": "dft", "energy_above_hull_meV_per_atom": 118, "magnetic_order": "none"}, "notes_on_the_results": {"notes": ["Without the coupling, neither edge is a threefold level that lies clear of the other bands, so no split-off energy is given.", "Spins at the valence edge: the band's two branches lie 13 meV apart. The edge lies 0.171 Å⁻¹ from Γ, where time reversal makes them meet, and 9.9 meV higher than the band there. The mean of the two branches is higher at the edge too, and without the coupling the edge already lies 0.18 Å⁻¹ from Γ. So it has been moved by something besides the splitting, and no linear coefficient describes it. Close to Γ the band's branches part by 2αk, with α of 0.14 eV Å along [0 0 1] and next to nothing across it, which doesn't count as the edge's.", "Spins at the conduction edge: the band's two branches lie within 1 meV of each other. Near Γ they have no splitting that is linear in k, or one with a coefficient under 0.05 eV Å.", "The remaining notes are on the crystal's structure and ground state.", "Its volume ends 5% smaller than in the measured structure from which it began. The calculation leaves out thermal and zero-point expansion."]}, "run_times": {"this_property": ["r²SCAN single point, 2 runs (59 atoms): 7 s (81 k-points) and 13 s (3×3×3 k-mesh) on 16 vCPUs.", "r²SCAN single point with band energies, 4 runs (59 atoms, 3×3×3 k-mesh): from 5 s (bands at 4 k-points) to 39 s (bands at 19 k-points) on 16 vCPUs, summing to 62 s.", "r²SCAN+SOC single point with band energies (59 atoms, 3×3×3 k-mesh, with a search for the band edges over many further k-points): 1.8 min on 16 vCPUs (Intel Xeon).", "Together these used 50 vCPU-minutes."]}}